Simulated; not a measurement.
{"material": "P4/nmm BiOCl(001) on Fm-3m Rh(100)", "what": "A dielectric film's permittivity, and the inverse capacitance of its ideal interface, calculated in r²SCAN+rVV10", "check_against_measurements": "The interface capacitance from this method failed its check against measurements, so it is only an ideal, abrupt interface's and shouldn't be taken for a real device's. On six measured capacitors it did worse than guessing, being about 60 m²/F too low for two of amorphous Al₂O₃, for which sapphire stood in, and from 7 too low to 9 too high for the others. The permittivities were far better than guessing, but also missed the bars that were set beforehand: the static one through a few crystals with soft modes, and the electronic one narrowly.", "cell": {"method": "Both lattices are from r²SCAN+rVV10 in VASP, and the electrode is strained to fit the film. This is the pair's smallest fit, whose faces needn't be those that would grow. The learned potential PET-MAD, with D3's dispersion, relaxed 32 placings and chose the endings and how the two lie. r²SCAN+rVV10 in our DFT code then relaxed the stack to 0.01 eV/Å, within any symmetry that it nearly had, and with the electrode's last 3 Å held where that potential left it. The DFT runs have no spin. It wasn't searched for unstable modes, and nothing tests whether the two would react.", "film": {"bulk_lattice_lengths_A": [3.893, 3.893, 7.352], "atoms": 30, "thickness_between_outer_atoms_A": 34.6, "plane_at_the_interface_before_relaxing": "1 Cl"}, "electrode": {"bulk_lattice_lengths_A": [3.795, 3.795, 3.795], "atoms": 12, "thickness_between_outer_atoms_A": 9.1, "plane_at_the_interface_before_relaxing": "2 Rh", "strain_in_the_plane": "+2.6% and +2.6%"}, "shortest_distance_across": "2.36 Å, from the electrode's Rh to the film's Cl"}, "with_frozen_ions": {"method": "r²SCAN+rVV10, with electrons and then holes drawn in by a charged sheet over the film. The ions are frozen.", "program": "our DFT code", "no_value": "The gate changed the filling of the film's own levels by more than our limit, which is 2% of the added carriers, with both electrons and holes. That says nothing of a real stack's leakage, since this functional's gaps are too narrow and the levels may belong to the film's cut faces."}, "bulk_crystal": {"method": "The dielectric response of the film's bulk crystal in r²SCAN+rVV10, along the film's normal, at 0 K and in a fixed cell", "program": "our DFT code", "known_error": "Against measurements, the electronic value was 5% too high on average (41 crystals). The static one was a median of 5% off (43), but up to 60% too high where a mode is soft, and over three times too high in rutile.", "pressure_at_this_lattice_GPa": -0.1, "static_permittivity": 11.8, "electronic_permittivity": 4.77}, "structure": {"about": "As relaxed above. The first 30 atoms are the film's.", "cell_in_the_plane_A": [[3.893, 0.0], [0.0, 3.893]], "symbols": "Cl Bi O O Bi Cl Cl Bi O O Bi Cl Cl Bi O O Bi Cl Cl Bi O O Bi Cl Cl Bi O O Bi Cl Rh Rh Rh Rh Rh Rh Rh Rh Rh Rh Rh Rh", "positions_A": "1.96 0.02 52.04; 3.90 1.97 50.68; 3.90 0.02 49.43; 1.96 1.97 49.43; 1.96 0.02 48.18; 0.01 1.97 46.84; 1.96 0.02 44.65; 0.01 1.97 43.32; 0.01 0.02 42.07; 1.96 1.97 42.07; 1.96 0.02 40.82; 0.01 1.97 39.48; 1.96 0.02 37.29; 0.01 1.97 35.96; 0.01 0.02 34.71; 1.96 1.97 34.71; 1.96 0.02 33.46; 0.01 1.97 32.12; 1.96 0.02 29.93; 0.01 1.97 28.61; 0.01 0.02 27.36; 1.96 1.97 27.36; 1.96 0.02 26.11; 0.01 1.97 24.77; 1.96 0.02 22.58; 3.90 1.97 21.26; 0.01 3.91 20.00; 1.96 1.97 20.00; 1.96 0.02 18.75; 0.01 1.97 17.48; 0.01 0.02 6.00; 0.01 1.97 7.74; 0.01 0.02 9.59; 0.01 1.97 11.45; 0.01 0.02 13.31; 0.01 1.97 15.12; 1.96 1.97 6.00; 1.96 0.02 7.74; 1.96 1.97 9.59; 1.96 0.02 11.46; 1.96 1.97 13.31; 1.96 0.02 15.05"}, "run_times": ["structure search with the learned potential PET-MAD and D3 (42 atoms): 87 s on 16 vCPUs (AMD EPYC).", "r²SCAN+rVV10 relaxation of the stack in our DFT code (42 atoms): 94 s on 16 vCPUs (AMD EPYC).", "r²SCAN+rVV10 gating of the stack with frozen ions in our DFT code, 2 runs (42 atoms): 87 to 94 s each on 16 vCPUs (AMD EPYC).", "r²SCAN+rVV10 dielectric response of the bulk crystal in our DFT code (6 atoms): 39 s on 16 vCPUs (AMD EPYC)."]}